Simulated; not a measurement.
{"formula": "Y3Ag4Sn2Si2", "space_group": "Immm", "property": "electric field gradients and quadrupole couplings", "method": {"name": "r²SCAN", "program": "dft", "known_error": "In our tests on 74 crystals, 83 quadrupole couplings of various elements lay typically 10% from the measured ones, and within 25% four times in five, though small ones can be far off."}, "notes": ["The gradients are for atoms at rest. Vzz is the tensor's principal value of largest size. A site's number counts its element's sites in the structure's order.", "Spin–orbit coupling is left out, which can move the gradients at and beside Sn. In our tests it moved some heavy elements' by next to nothing, and Bi's in Bi₂Se₃ by over half."], "caution": "Some of these results are doubtful; see the notes after them.", "values": {"sites": {"Y1": {"Vzz_1e21_V_per_m2": 3.63, "asymmetry": 0.3}, "Y2": {"Vzz_1e21_V_per_m2": -2.47, "asymmetry": 0.29}, "Ag": {"Vzz_1e21_V_per_m2": -4.57, "asymmetry": 0.08, "Vzz_axis": "at 27° to its shortest bond (to Si)"}, "Sn": {"Vzz_1e21_V_per_m2": 11.0, "asymmetry": 0.7}, "Si": {"Vzz_1e21_V_per_m2": 1.83, "asymmetry": 0.08}}}, "structure": {"cell": {"a": 4.445, "b": 7.075, "c": 14.873}, "sites": [["Y", "2a", 0, 0, 0], ["Y", "4j", 0.5, 0, 0.3783], ["Ag", "8l", 0, 0.3027, 0.3446], ["Sn", "4i", 0, 0, 0.2183], ["Si", "4h", 0, 0.171, 0.5]], "relaxed_in": "r²SCAN", "starting_structure": "a calculated one from the Open Quantum Materials Database"}, "ground_state": {"method": "r²SCAN", "program": "dft", "energy_above_hull_meV_per_atom": 7, "magnetic_order": "none"}, "notes_on_the_results": {"notes": ["Among the atoms of Ag, Vzz lies along 2 different directions.", "By Löwdin's projections, Ag's d orbitals hold 9.75 electrons, and dxy + dx²−y² − (dxz + dyz)/2 − dz² is +0.02, with z along the axis of Vzz. These counts move charge from anions to cations, so they compare only between sites with like neighbours, and to about 0.03 electron. A positive imbalance makes Vzz more positive, but uneven p orbitals, which aren't counted, often outweigh it.", "At Y1, Y2, Sn and Si, a coarser mesh of k-points may change the gradient by up to a quarter, or by 0.04 × 10²¹ V/m² where it is small."]}, "run_times": {"this_property": ["r²SCAN single point with electric field gradients, 2 runs (11 atoms): 9 s (432 k-points) and 18 s (960 k-points) on 16 vCPUs (AMD EPYC).", "r²SCAN single point (11 atoms, 432 k-points): 14 s on 16 vCPUs (AMD EPYC).", "Together these used 11 vCPU-minutes."]}}